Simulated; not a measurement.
{"formula": "Li2PtGa2", "space_group": "R-3m", "property": "Bader charges", "method": {"name": "r²SCAN, with Bader's analysis of the density", "program": "our DFT code", "known_error": "In our tests on over 100 crystals, our DFT code's and VASP's mean charges of an element differed by 0.01 e in the median, and by about 0.3 e at most, in perchlorates, where our DFT code's match a calculation with all the electrons."}, "notes": ["A Bader charge is not an oxidation state: in a salt it's usually smaller, and in an alloy it also counts how the atoms share the space.", "Our own script averages the atoms' charges, and gives any maximum of the density on a bond between two like atoms of a non-metal or metalloid to those atoms.", "Electrons between the atoms, as in an electride, count as an atom's unless the density has a maximum there.", "The values leave out spin–orbit coupling."], "values": {"mean_charges_e": {"Li": 0.85, "Pt": -1.75, "Ga": 0.02}, "mean_basin_volumes_Å3": {"Li": 3.4, "Pt": 27.6, "Ga": 18.0}}, "structure": {"cell": {"a": 4.246, "c": 13.512}, "sites": [["Li", "6c", 0, 0, 0.1989], ["Pt", "3a", 0, 0, 0], ["Ga", "6c", 0, 0, 0.3972]], "relaxed_in": "r²SCAN", "starting_structure": "a calculated one from the Alexandria database"}, "ground_state": {"method": "r²SCAN", "program": "our DFT code", "energy_above_hull_meV_per_atom": 0, "magnetic_order": "none"}, "run_times": {"this_property": ["Our DFT code, r²SCAN single point with Bader charges (5 atoms, 1,600 k-points): 12 s on 4 vCPUs (Intel Xeon)."]}}